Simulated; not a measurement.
{"material": "amorphous Fe₆₇Y₁₈B₁₅", "nominal_atomic_percent": {"B": 15.0, "Fe": 67.0, "Y": 18.0}, "how_its_cells_were_made": "The learned potential PET-OMat-S 1.0 cooled 4 melts of about 100 atoms (starting temperature 3000 to 3300 K) at 83 to 91 K/ps, with its pressure corrected to DFT's, to 45% of their starting temperature, and then to 300 K in a few ps. VASP, in r²SCAN at one k-point, with collinear spin from a ferromagnetic start, then relaxed each glass's atoms and volume at 0 K. So fast a quench leaves more disorder than a real glass has, and the composition may really crystallise or unmix.", "cell": "Number 3 of 4. One cell's values scatter about the glass's.", "atoms_in_the_cell": {"B": 15, "Fe": 65, "Y": 17}, "structure": {"method": "A learned potential's quench, relaxed in r²SCAN by VASP.", "cubic_cell_side_angstrom": 11.156, "positions_angstrom": {"B": [[8.09, 11.0, 4.7], [6.07, 4.84, 0.83], [4.08, 7.36, 11.03], [4.83, 0.73, 4.36], [2.94, 0.9, 1.93], [10.63, 1.32, 9.03], [1.31, 2.06, 5.63], [4.75, 1.84, 10.17], [7.05, 5.62, 2.01], [10.45, 4.67, 7.95], [9.45, 6.81, 0.23], [3.69, 8.76, 3.85], [1.08, 7.08, 6.25], [2.61, 4.96, 3.43], [10.8, 2.87, 5.51]], "Fe": [[8.03, 5.31, 0.24], [1.37, 2.24, 9.28], [0.96, 3.67, 7.02], [8.99, 0.99, 3.01], [4.86, 8.14, 5.57], [9.19, 5.49, 2.33], [4.9, 0.89, 6.56], [1.17, 10.72, 5.74], [3.56, 0.74, 8.94], [0.01, 7.29, 10.07], [7.95, 7.54, 1.8], [7.9, 0.8, 0.98], [2.75, 3.08, 2.41], [0.13, 6.44, 7.86], [1.25, 3.61, 4.33], [11.08, 8.52, 5.24], [6.12, 10.14, 5.0], [0.11, 1.22, 4.23], [2.47, 8.29, 5.56], [4.48, 5.95, 6.33], [0.98, 4.72, 9.28], [9.97, 3.24, 3.52], [1.93, 8.05, 0.15], [0.4, 4.78, 2.47], [2.6, 1.16, 4.05], [5.65, 0.91, 0.57], [9.84, 7.86, 3.33], [9.59, 1.14, 10.65], [2.97, 1.83, 0.05], [8.34, 8.85, 5.16], [1.37, 6.74, 3.76], [5.01, 5.59, 10.42], [0.08, 7.12, 1.46], [6.78, 2.7, 6.86], [4.68, 4.84, 2.46], [6.46, 0.26, 2.88], [4.23, 10.53, 2.78], [2.49, 1.3, 7.01], [10.14, 3.29, 9.45], [4.72, 3.31, 0.53], [7.48, 0.05, 6.79], [9.44, 10.7, 8.85], [6.67, 1.48, 4.9], [11.06, 1.42, 7.1], [4.68, 1.87, 2.59], [8.68, 1.6, 8.13], [0.66, 8.81, 7.43], [5.52, 6.86, 1.4], [10.09, 10.34, 4.06], [10.7, 5.0, 0.16], [3.61, 10.38, 5.16], [5.7, 8.66, 3.1], [7.99, 9.65, 3.01], [9.87, 10.58, 6.4], [3.86, 6.63, 3.93], [2.22, 5.52, 5.71], [7.35, 10.86, 10.02], [9.32, 3.2, 1.03], [6.0, 1.16, 8.63], [6.59, 9.72, 1.06], [3.55, 8.01, 1.9], [9.43, 5.73, 9.43], [9.24, 3.5, 6.89], [2.86, 10.0, 7.4], [9.01, 1.65, 5.4]], "Y": [[5.63, 9.42, 7.9], [0.45, 1.85, 1.34], [7.2, 3.01, 10.22], [9.05, 8.18, 7.77], [6.97, 5.44, 7.81], [6.84, 6.35, 4.41], [3.95, 10.03, 11.05], [7.14, 3.22, 2.74], [2.49, 5.33, 0.66], [3.86, 3.63, 8.48], [2.94, 7.14, 8.53], [6.99, 7.67, 10.32], [10.25, 5.58, 5.27], [9.65, 9.55, 0.6], [4.22, 3.41, 5.07], [1.04, 10.51, 9.59], [1.42, 9.73, 2.79]]}}, "density": {"method": "The volume that VASP's r²SCAN gave after the learned potential's quench.", "known_error": "Against 31 measured amorphous metals it was 3% high on average, and its root-mean-square error in a change was 9%.", "g_per_cm3": 6.34}}